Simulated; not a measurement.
{"formula": "YScPd2", "space_group": "P4/mmm", "property": "orbital make-up of the electronic states", "method": {"name": "r²SCAN, with Löwdin's projections of the states", "program": "our DFT code", "known_error": "In our tests on 61 crystals, our DFT code and VASP agreed within 0.05 eV on a centre and 1 point on a share nine times in ten, but another choice of orbitals often changes a share by 10 to 60% of itself, and typically moves a centre by 0.1 eV, or by 0.3 for an early metal's d and 0.7 for a metal's p."}, "notes": ["Our DFT code projects the states on free atoms' orbitals, made orthogonal by Löwdin's method, and our own script averages over energy, so counts and shares are approximate.", "A shell's centre is the mean energy of the middle 80% of its filled states, over all its element's atoms, and its marks are the means around their 10% and 90% points. Its count includes its share of the bonds, so a formally empty shell has one too.", "Energies are from the Fermi level, and states are counted down to −12 eV, or −17 for Y 4d and Sc 3d. A shell may have gaps between its marks, so its centre is a mean and needn't be a level. Weight in a distant band can pull a mark far out, and the centre too.", "Densities of states are of both spins, and are converged to about 5%, except beside narrow peaks and in dips. Those at the Fermi level are averaged over about 0.1 eV, so beside a steep edge they take in its tail.", "The rest of the states lies in shells that aren't named, such as most elements' outer s, or in no orbital, as between the atoms. Most metals' empty p shells aren't projected on, so their neighbours' counts and shares take in part of that weight.", "The d shells of Y and Sc are wide enough to take in part of the neighbours' states, so their weight in the filled states and at the Fermi level can be too high."], "values": {"filled_shells": {"Y 4d": {"electrons_per_atom": 2.0, "centre_eV": -2.46, "lower_mark_eV": -4.4, "upper_mark_eV": -0.3}, "Sc 3d": {"electrons_per_atom": 1.7, "centre_eV": -2.42, "lower_mark_eV": -4.4, "upper_mark_eV": -0.3}, "Pd 4d": {"electrons_per_atom": 9.3, "centre_eV": -3.56, "lower_mark_eV": -4.4, "upper_mark_eV": -2.5}}, "states_at_the_fermi_level_per_eV_per_atom": 0.59, "mean_states_per_eV_per_atom_in_ranges_from_the_fermi_level": {"−1.5 to 0 eV": 0.48, "−0.3 to 0 eV": 0.56, "0 to 0.3 eV": 0.68, "0 to 1.5 eV": 1.01}, "shares_at_the_fermi_level_percent": {"Sc 3d": 31, "Y 4d": 27, "Pd 4d": 15, "the rest": 27}, "states_at_the_fermi_level_per_eV_per_atom_of_its_element": {"Y 4d": 0.65, "Sc 3d": 0.74, "Pd 4d": 0.17}}, "structure": {"cell": {"a": 3.388, "c": 6.835}, "sites": [["Y", "1a", 0, 0, 0], ["Sc", "1b", 0, 0, 0.5], ["Pd", "2h", 0.5, 0.5, 0.2739]], "relaxed_in": "r²SCAN", "starting_structure": "a calculated one from the Alexandria database"}, "ground_state": {"method": "r²SCAN", "program": "our DFT code", "energy_above_hull_meV_per_atom": 29, "magnetic_order": "none"}, "notes_on_the_results": {"notes": ["Within 1.5 eV of the Fermi level the density of states, per eV and atom and averaged over about 0.1 eV, is highest (1.61) at +1.20 eV. It stays above half of that from +0.28 to +1.43 eV. Within 1.5 eV of the Fermi level it is lowest (0.35) at −1.10 eV."]}, "run_times": {"this_property": ["Our DFT code, r²SCAN single point with density of states (4 atoms, 605 k-points, 3,610-point k-mesh for the density of states): 19 s on 4 vCPUs (AMD EPYC)."]}}